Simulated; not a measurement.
{"formula": "Ag7SbSe6", "space_group": "R3", "property": "band gap", "method": {"name": "HSE06, without phonons or spin–orbit coupling, but for the values that name the coupling", "program": "dft", "known_error": "In our tests HSE06 closed several narrow gaps, of up to 0.3 eV, and an optical one of 0.75 eV. A zero can also be false where the real crystal has a lower symmetry."}, "notes": ["The calculation keeps the crystal's symmetry, so it could miss a gap that needs orbitals or charges to order, or atoms to pair.", "The remaining notes are on the crystal's structure and ground state.", "r²SCAN puts Cu's and Ag's filled d levels too high, so such a compound's gap is typically 0.6 to 1.1 eV too narrow, and can close."], "values": {"band_gap_eV": 0.0, "band_gap_with_spin_orbit_eV": 0.0}, "structure": {"cell": {"a": 7.367, "c": 20.168}, "sites": [["Ag", "3a", 0, 0, 0], ["Ag", "9b", 0.0027, 0.2387, 0.8851], ["Ag", "9b", 0.1019, 0.6718, 0.1258], ["Sb", "3a", 0, 0, 0.6697], ["Se", "9b", 0.0016, 0.6047, 0.9267], ["Se", "9b", 0.0636, 0.3306, 0.7478]], "relaxed_in": "r²SCAN", "starting_structure": "a calculated one from the Alexandria database"}, "ground_state": {"method": "r²SCAN", "program": "dft", "energy_above_hull_meV_per_atom": 57, "band_gap_eV": 0.0, "band_gap_with_spin_orbit_eV": 0.0, "magnetic_order": "none"}, "notes_on_the_results": {"notes": ["The valence and conduction bands overlap, by at least 0.28 eV.", "When HSE06 is made self-consistent with spin–orbit coupling, any gap is still under 0.05 eV."]}, "run_times": {"this_property": ["HSE06 single point with band energies (14 atoms, 4×4×4 k-mesh, bands at 3 k-points): 83 s on 16 vCPUs (AMD EPYC).", "HSE06 single point (14 atoms, 4×4×4 k-mesh): 41 s on 16 vCPUs (AMD EPYC).", "HSE06+SOC single point with band energies (14 atoms, 4×4×4 k-mesh, bands at 1 k-point): 4.8 min on 32 vCPUs (AMD EPYC).", "Together these used 3.1 vCPU-hours."]}}